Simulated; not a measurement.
{"formula": "ScRuRhSi2", "space_group": "I-4m2", "property": "band gap", "method": {"name": "HSE06, without phonons or spin–orbit coupling", "program": "dft", "known_error": "In our tests HSE06 closed several narrow gaps, of up to 0.3 eV, and an optical one of 0.75 eV. A zero can also be false where the real crystal has a lower symmetry."}, "values": {"band_gap_eV": 0.0}, "structure": {"cell": {"a": 4.041, "c": 9.508}, "sites": [["Sc", "2a", 0, 0, 0], ["Ru", "2c", 0, 0.5, 0.25], ["Rh", "2d", 0, 0.5, 0.75], ["Si", "4e", 0, 0, 0.3753]], "relaxed_in": "r²SCAN", "starting_structure": "a calculated one from the Alexandria database"}, "ground_state": {"method": "r²SCAN", "program": "dft", "energy_above_hull_meV_per_atom": 0, "band_gap_eV": 0.0, "magnetic_order": "none"}, "run_times": {"this_property": ["HSE06 single point with band energies (5 atoms, 243 k-points, bands at 7 k-points): 16 s on 16 vCPUs (AMD EPYC)."]}}